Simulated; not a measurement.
{"material": "amorphous Ba₃₇Pb₂₃Te₄₀ oxide", "family": "optical oxide films and glasses", "design": {"base": "Pb", "second": "Te", "second_percent": 40, "third": "Ba", "third_percent": 37, "fourth": null, "fourth_percent": 0}, "nominal_atomic_percent": {"Ba": 15.42, "O": 58.33, "Pb": 9.58, "Te": 16.67}, "method": "One cell of this glass, which learned potentials quenched from the melt and DFT then relaxed. One cell's values scatter about the glass's. Springs kept the hot anions from pairing. So fast a quench leaves more disorder than a real glass has, and the composition may really crystallise or unmix. VASP then calculated the cells in r²SCAN+rVV10 at one k-point, without spin. A cell counts as relaxed if no force is over 0.15 eV/Å. A learned potential proposes how the ions follow a strain or a field, and directions in which it slides are pinned. That can leave one cell's modulus a fifth too high. The moduli are Voigt's averages, an upper bound. Neighbours are counted within 1.32 times the cation's usual distance to its three nearest anions, and their means are over the cations. The mean bond length averages each kind of bond's median. The formation energy is from the elements' crystals and molecules, whose runs had their own cutoff and k-meshes, with no correction. The electrons' responses are plain r²SCAN's. The spectrum is of independent electrons on a finer mesh, with the empty bands raised by HSE06's shift. Tauc's line is fitted where α is 30,000 to 200,000 per cm, and no gap is given where it ends well below the cells' lowest transitions. The index is at 633 nm, from ε∞ in a finite field, with that spectrum's dispersion.", "check_against_measurements": {"summary": "Against measurements on dense films and bulk glasses of oxides and oxynitrides, this method's mean error, and its root-mean-square error in a change, were: density 1% low and 5% (45 cases); Young's modulus 18% low and 21% (29 cases); index 1% high and 3% (34 cases); dielectric constant κ 3% low and 37% (76 cases); Tauc gap 13% low and 23% (31 cases, and 1 with no value). Over amorphous materials of all sorts, they were 1% high and 2% for 50 bond lengths, and 1% high and 13% for 53 coordination numbers. No formation energy or thermal conductivity was compared.", "properties": {"density": {"bar": "met", "least_change_taken_as_resolved": "12%"}, "Young's modulus": {"bar": "missed, with an error in a change of 21% (23% among films), against a bar of 11% and 64% for predicting no change", "least_change_taken_as_resolved": "26%"}, "refractive index": {"bar": "missed, with an error in a change of 4.1% among films, against a bar of 3.5% and 19% for predicting no change", "least_change_taken_as_resolved": "7%"}, "dielectric constant κ": {"bar": "missed, with an error in a change of 37% (45% among films), against a bar of 15% and 90% for predicting no change", "least_change_taken_as_resolved": "57%"}, "Tauc gap": {"bar": "missed, with an error in a change of 23%, against a bar of 9% and 39% for predicting no change", "least_change_taken_as_resolved": "26%"}, "mean bond length": {"bar": "missed, with an error in a change of 2.7% among films, against a bar of 2% and 22% for predicting no change", "least_change_taken_as_resolved": "4%"}, "mean coordination number": {"bar": "missed, with an error in a change of 13% (15% among films), against a bar of 10% and 69% for predicting no change", "least_change_taken_as_resolved": "17%"}}}, "atoms_in_the_cell": {"Ba": 16, "O": 60, "Pb": 10, "Te": 17}, "density_g_per_cm3": 5.829, "youngs_modulus_gpa": 29.605, "mean_coordination": 4.86, "mean_bond_length_angstrom": 2.452, "formation_energy_ev_per_atom": -1.851, "static_dielectric_constant": 13.723, "refractive_index": 2.006, "tauc_gap_ev": 2.892, "bulk_modulus_gpa": 24.065, "shear_modulus_gpa": 11.431, "electronic_dielectric_constant": 3.779, "hse06_gap_between_levels_at_gamma_ev": 3.062, "failures": [], "structure_from_the_learned_potential": {"cubic_cell_side_angstrom": 12.892, "positions_angstrom": {"Ba": [[0.026, 1.041, 10.952], [11.852, 9.988, 1.208], [9.653, 5.25, 9.81], [4.412, 12.295, 10.146], [0.266, 5.985, 10.89], [7.551, 12.229, 2.923], [3.125, 5.641, 6.74], [6.741, 8.375, 8.926], [11.801, 9.857, 9.562], [5.425, 7.863, 4.312], [12.091, 3.987, 3.916], [11.792, 7.902, 5.166], [8.798, 11.609, 11.987], [5.253, 2.522, 5.231], [1.586, 1.271, 4.221], [11.994, 12.405, 6.665]], "O": [[7.618, 2.076, 6.362], [0.423, 10.037, 5.823], [5.134, 4.096, 7.325], [0.149, 7.63, 0.425], [1.706, 3.625, 2.729], [9.081, 10.533, 4.43], [7.291, 0.709, 0.467], [6.879, 0.028, 10.624], [8.757, 9.562, 10.206], [0.689, 8.962, 3.247], [9.271, 1.162, 11.395], [11.46, 6.061, 7.968], [1.045, 10.494, 12.245], [2.713, 5.4, 11.422], [7.371, 5.262, 8.618], [1.169, 4.946, 8.49], [8.374, 7.195, 1.298], [6.596, 7.196, 6.535], [5.116, 1.73, 11.855], [3.945, 0.154, 4.152], [3.958, 7.445, 8.762], [10.795, 7.509, 10.504], [10.408, 8.342, 2.869], [4.162, 0.977, 7.914], [9.204, 12.212, 6.633], [10.823, 9.99, 11.82], [9.07, 4.609, 12.24], [4.201, 5.239, 4.405], [1.603, 0.254, 6.79], [12.525, 2.117, 2.157], [0.37, 5.638, 5.835], [9.2, 8.183, 6.017], [10.765, 9.998, 6.991], [0.455, 11.753, 3.539], [9.461, 3.84, 4.942], [2.082, 1.036, 1.592], [3.547, 8.419, 6.208], [3.486, 9.98, 10.859], [5.44, 10.568, 3.804], [12.154, 4.877, 0.239], [7.941, 6.373, 4.287], [2.388, 0.097, 11.838], [12.508, 6.318, 2.75], [10.325, 4.939, 2.303], [12.847, 12.581, 0.412], [1.109, 8.464, 10.322], [6.295, 12.669, 5.413], [7.456, 10.187, 7.115], [3.205, 3.113, 0.458], [4.783, 10.166, 8.239], [11.303, 3.061, 10.514], [2.675, 2.799, 6.208], [11.791, 1.314, 4.757], [5.253, 3.303, 2.648], [8.922, 1.323, 3.886], [5.089, 4.531, 10.17], [5.639, 6.194, 2.247], [7.999, 7.073, 10.948], [11.538, 12.881, 9.246], [8.776, 10.188, 1.441]], "Pb": [[10.012, 1.595, 9.348], [10.469, 3.04, 12.733], [1.517, 7.151, 2.003], [7.201, 12.875, 7.49], [4.37, 6.599, 10.944], [11.252, 0.459, 2.856], [7.303, 5.815, 12.675], [8.265, 4.538, 2.965], [4.624, 1.505, 1.21], [3.289, 3.231, 11.107]], "Te": [[11.297, 6.264, 1.215], [7.142, 1.591, 11.677], [4.707, 11.651, 5.148], [3.29, 9.073, 7.969], [6.225, 3.817, 8.791], [9.481, 8.404, 11.552], [2.436, 1.669, 7.697], [9.082, 10.315, 6.26], [12.595, 4.721, 7.356], [8.582, 8.62, 2.526], [9.376, 2.045, 5.568], [1.773, 12.17, 0.519], [4.266, 4.949, 2.524], [1.245, 2.784, 1.124], [8.26, 6.495, 6.136], [1.447, 10.347, 4.305], [2.163, 9.027, 11.753]]}}, "structure_relaxed_by_dft": {"cubic_cell_side_angstrom": 12.821, "positions_angstrom": {"Ba": [[12.818, 1.462, 11.169], [11.958, 9.774, 1.29], [9.418, 5.548, 9.575], [4.374, 11.771, 9.874], [0.19, 6.009, 10.461], [7.482, 12.451, 3.144], [2.834, 5.114, 6.694], [6.832, 8.667, 8.798], [11.513, 10.502, 9.22], [5.131, 8.028, 4.382], [12.227, 3.758, 3.71], [11.102, 7.349, 5.583], [9.068, 11.808, 11.992], [5.444, 2.426, 5.399], [2.01, 0.748, 3.87], [11.914, 11.762, 5.376]], "O": [[7.726, 3.018, 6.698], [0.309, 9.236, 5.386], [4.852, 3.719, 7.689], [0.259, 7.475, 12.757], [1.911, 3.263, 2.858], [9.302, 11.377, 4.671], [7.103, 1.021, 0.511], [6.787, 12.657, 10.761], [8.902, 9.849, 10.23], [0.992, 8.265, 2.786], [8.923, 1.479, 11.309], [11.637, 5.707, 8.099], [1.341, 10.199, 12.725], [2.606, 5.591, 11.572], [6.775, 5.663, 8.549], [1.018, 3.994, 8.515], [8.563, 7.245, 1.501], [6.566, 7.648, 6.338], [4.832, 1.468, 11.81], [4.441, 12.81, 4.394], [2.429, 7.005, 8.771], [10.851, 7.779, 10.061], [10.374, 8.634, 3.252], [3.956, 0.428, 7.603], [9.285, 11.963, 7.426], [11.049, 10.062, 11.721], [8.242, 4.567, 11.818], [4.475, 5.065, 4.688], [1.317, 12.744, 6.438], [12.491, 2.493, 1.166], [0.243, 4.948, 5.904], [9.033, 6.832, 7.226], [10.513, 9.719, 6.61], [0.839, 11.061, 3.353], [9.848, 4.025, 5.051], [2.126, 1.27, 1.041], [3.223, 7.769, 6.163], [3.79, 9.881, 11.504], [6.013, 10.501, 4.424], [11.186, 5.455, 12.367], [8.505, 6.723, 4.519], [2.094, 12.641, 11.416], [0.385, 5.446, 1.686], [10.634, 5.164, 2.307], [0.055, 12.361, 0.578], [1.367, 10.028, 9.809], [6.64, 12.768, 5.851], [6.307, 11.079, 8.059], [3.64, 3.41, 0.601], [4.15, 9.207, 8.497], [11.066, 3.329, 10.506], [2.604, 2.377, 6.021], [12.171, 1.038, 3.827], [5.515, 3.29, 2.814], [8.136, 1.952, 4.106], [5.062, 4.471, 10.366], [5.869, 6.163, 2.581], [8.059, 7.393, 10.844], [11.198, 0.112, 9.999], [8.886, 10.239, 1.468]], "Pb": [[9.954, 1.76, 9.337], [9.942, 3.413, 12.577], [2.059, 6.814, 0.962], [7.283, 0.131, 8.138], [4.109, 6.647, 10.491], [11.362, 0.751, 1.893], [7.096, 6.265, 12.48], [8.418, 5.116, 2.875], [4.757, 1.527, 1.298], [3.36, 3.19, 11.18]], "Te": [[11.599, 6.383, 1.115], [6.874, 1.567, 11.528], [5.143, 11.605, 5.696], [2.583, 8.616, 7.723], [6.211, 3.931, 8.919], [9.752, 8.572, 11.371], [2.263, 1.199, 7.439], [8.845, 10.528, 6.282], [12.325, 4.124, 7.431], [8.623, 8.774, 2.647], [9.125, 2.39, 5.626], [1.924, 12.115, 0.355], [4.516, 4.883, 2.811], [1.573, 3.148, 1.037], [7.669, 6.15, 6.171], [1.588, 9.476, 4.066], [2.086, 9.186, 11.3]]}}, "run_times": ["melt and quench on the learned potential PET-MAD-S 1.6 (with VASP's single points, to correct its pressure), 6 runs (99 to 103 atoms): 9,876 to 20,886 s each on 4 vCPUs (AMD EPYC).", "r²SCAN+rVV10 relaxation in VASP, 6 runs (99 to 103 atoms): 891 to 5,256 s each on 16 vCPUs (AMD EPYC, Intel Xeon).", "r²SCAN response to a field in VASP, 4 runs (99 to 103 atoms): 1,774 to 4,407 s each on 16 vCPUs (AMD EPYC, Intel Xeon).", "r²SCAN+rVV10 force constants in VASP, 4 runs (99 to 103 atoms): 548 to 1,411 s each on 16 vCPUs (AMD EPYC, Intel Xeon).", "r²SCAN+rVV10 elastic constants in VASP, 6 runs (99 to 103 atoms): 931 to 4,022 s each on 16 vCPUs (AMD EPYC, Intel Xeon).", "HSE06 levels in VASP, 4 runs (99 to 103 atoms): 317 to 628 s each on 16 vCPUs (AMD EPYC, Intel Xeon).", "r²SCAN optical spectrum in VASP, 4 runs (99 to 103 atoms): 808 to 1,559 s each on 16 vCPUs (AMD EPYC, Intel Xeon).", "r²SCAN response to a field in VASP (again, by damped steps, as the Born charges had missed their sum rule) (103 atoms): 3,589 s on 16 vCPUs (AMD EPYC)."]}